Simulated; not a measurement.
{"formula": "La3YO6", "space_group": "R-3", "property": "elastic stiffness", "method": {"name": "r²SCAN, from the stresses under strains of about 1% with the atoms relaxed, at 0 K", "program": "dft", "known_error": "In our tests of r²SCAN on semiconductors and insulators without moments, the bulk modulus was typically 6% from the measured one (167 crystals), and the shear modulus 4%, mostly too high (57)."}, "notes": ["The constants are the independent ones, in Voigt's notation, with x along a and y in the plane of a and b.", "The first three moduli are a polycrystal's, as Hill's means of Reuss's and Voigt's bounds, and they give the sound speeds and the Debye temperature. The hydrostatic bulk modulus is a single crystal's, in the limit of zero pressure. The minimum conductivity is Cahill's estimate of what vibrations alone would carry in the same solid fully disordered, at high temperature, and isn't the crystal's.", "An elastically stable crystal can still have unstable vibrations.", "The remaining notes are on the crystal's structure and ground state.", "The gap in r²SCAN is typically 20 to 30% too narrow, by our tests."], "caution": "The crystal's structure or ground state is in some doubt; see the notes after the results.", "values": {"bulk_modulus_GPa": 125, "shear_modulus_GPa": 45.8, "young_modulus_GPa": 122, "poisson_ratio": 0.34, "elastically_stable": true, "elastic_constants_GPa": {"C11": 200, "C12": 83.2, "C13": 101, "C33": 155, "C44": 43.6, "C14": -0.8, "C15": 4.6}, "density_g_per_cm3": 5.71, "hydrostatic_bulk_modulus_GPa": 124, "bulk_modulus_bounds_GPa": [124, 125], "shear_modulus_bounds_GPa": [44.4, 47.2], "universal_anisotropy_index": 0.32, "bulk_over_shear_modulus": 2.73, "young_moduli_along_x_y_z_GPa": [132, 132, 83.0], "linear_compressibilities_along_x_y_z_per_TPa": [2.29, 2.29, 3.45], "longitudinal_sound_speed_km_per_s": 5.71, "transverse_sound_speed_km_per_s": 2.83, "mean_sound_speed_km_per_s": 3.18, "debye_temperature_K": 365, "minimum_lattice_thermal_conductivity_W_per_m_K": 0.94}, "structure": {"cell": {"a": 10.145, "c": 11.786}, "sites": [["La", "18f", 0.0384, 0.2661, 0.2089], ["Y", "3a", 0, 0, 0], ["Y", "3b", 0, 0, 0.5], ["O", "18f", 0.0273, 0.1845, 0.8776], ["O", "18f", 0.0304, 0.2122, 0.4057]], "relaxed_in": "r²SCAN", "starting_structure": "a calculated one from the Alexandria database"}, "ground_state": {"method": "r²SCAN", "program": "dft", "energy_above_hull_meV_per_atom": 4, "magnetic_order": "none"}, "notes_on_the_results": {"notes": ["The remaining notes are on the crystal's structure and ground state.", "Learned potentials relaxed some other structures of this formula and put them higher, and DFT didn't calculate them, so one may still be lower."]}, "run_times": {"this_property": ["r²SCAN relaxation in a fixed cell for the elastic constants, 5 runs (20 atoms, 54 k-points): from 6 s (1 step) to 63 s (5 steps) on 16 vCPUs (AMD EPYC), summing to 2.5 min."]}}